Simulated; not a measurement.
{"material": "amorphous SiO₂/largely crystalline HfO₂ with an oxide layer of 75% Sm and 25% Ta", "family": "dipole layers between amorphous silica and largely crystalline hafnia", "design": {"dopant": "Sm", "codopant": "Ta", "share": 25}, "added_cations_1e14_per_cm2": {"Sm": 5.44, "Ta": 1.81}, "method": "Learned potentials made this structure. NEP89 quenched the two films, and PET-MAD relaxed them, and then, with every mass set to 25 u, melted the middle of the stack at 5000 K, held it at 3200 K for 4.5 ps, cooled it to 1400 K in 9 ps and then to 100 K, and relaxed it. r²SCAN in our DFT code at 500 eV (PAW, Γ point, dipole correction) then relaxed it for up to 12 steps, towards 0.12 eV/Å. Atoms tagged 0 stayed where the potentials put them, and those tagged 2 moved as one body. The undoped stacks' and crystalline oxides' values were calculated beforehand in our DFT code, with the same PAW files. A threshold shift is the vacuum step of a blank, which is the same stack with a layer of HfO₂, less this stack's. The learned potential is poor for open 4f shells, so it melted Y in place of Sm, and only the DFT relaxation tells the two apart. There Sm is trivalent, with its 4f electrons held in the core, so their levels are left out of the gap.", "check_against_measurements": "This method missed its check: for six elements, differences between mean shifts were 0.32 V off, where 0.25 was allowed and predicting no change gives 0.44. That supports a large change's direction, and not its size. The other quantities are unchecked. No measured shift was compared for Sm.", "limits": "There is no silicon channel, gate metal or fixed charge, and the layer was put at the interface by hand. The potentials have no explicit long-range electrostatics. PET-MAD's energies favour large dipoles more than r²SCAN's do, so it probably exaggerates differences between layers. The slab's free faces can set its gap. The melt's height is fixed by an assumed volume for each oxide, which the added thickness mostly repeats.", "note": "This is one small glass. Its step scatters from glass to glass by 0.6 to 1.2 V, depending on the layer, so only the mean of many is a prediction. A state's shares are as our DFT code divides it among the atoms, and another division would give other shares.", "caution": "Some of these results are doubtful; see the notes after them.", "zero_of_the_shifts": "The blank only adds HfO₂ to HfO₂, which should shift nothing, yet its vacuum step lies 0.26 ± 0.05 V from that of the stack with no layer, for an unknown cause. So the zero of these shifts is unsure by about that much, and those from the blank were mostly more negative than the measured ones.", "threshold_shift_of_all_cells_V": {"mean": -0.351, "standard_error": 0.07, "cells": 128, "mean_from_the_stack_with_no_layer": -0.087}, "r2SCAN": {"vacuum_step_hafnia_less_silica_eV": -1.546, "slab_gap_eV": 4.226, "highest_filled_state_shares": {"O": 0.96, "Si": 0.02, "Hf": 0.0, "Sm": 0.02, "Ta": 0.0}, "lowest_empty_state_shares": {"O": 0.36, "Si": 0.0, "Hf": 0.38, "Sm": 0.0, "Ta": 0.26}, "threshold_shift_V": -0.08, "largest_force_left_eV_per_angstrom": 0.08, "dopants": {"Sm": {"effective_coordination_number": 5.29, "oxygen_bond_angstrom": 2.334, "share_of_its_oxygens_on_Si": 0.48, "share_of_its_oxygens_on_Hf": 0.52}, "Ta": {"effective_coordination_number": 4.89, "oxygen_bond_angstrom": 1.958, "share_of_its_oxygens_on_Si": 0.0, "share_of_its_oxygens_on_Hf": 0.92}}, "Si_O_Si_bridges": 42, "oxygens_on_one_Si": 12, "O_O_bonds": 0}, "structure_from_the_learned_potentials": {"cell_angstrom": [10.5, 10.5, 30.0], "elements": "O Si O O O O O O O O O O O Si Si Si O O Si Si O O O O Si Si O Si Si O Si O Si O O O O Si O Si Si O O O Si O O O O O Si O O O O O O O Si O Si O Si O O Si Si Si Si O O O O Hf O O O Hf O O O Hf O O Hf O O Hf Hf O O Hf O O O O Hf O O O O Hf Hf O Hf O Hf Hf O Hf O O O Hf O O Hf O O Hf O O O Hf Hf O Hf O O O O Hf Hf O O Hf O O O O O Hf O O Sm O O O O O O O O O O O Sm O Ta Sm O Sm O Sm Sm Ta", "tags": "1001100011101111001100100000111001101100011111010110100111100001110011001211212221112211222111111221212222212112122211212211211122122112211122211111111111111111111111", "positions_angstrom": [[9.347, 8.305, 13.01], [8.002, 7.991, 6.3], [7.133, 3.147, 7.671], [7.891, 6.565, 9.754], [0.636, 4.433, 9.798], [8.863, 3.274, 5.763], [6.727, 7.056, 5.914], [1.797, 2.548, 8.75], [8.968, 10.294, 15.344], [6.412, 3.346, 14.629], [2.953, 7.567, 12.872], [3.029, 1.208, 6.836], [9.452, 0.184, 12.077], [5.32, 10.202, 12.399], [10.343, 1.549, 12.33], [6.576, 4.37, 13.396], [7.755, 9.486, 5.638], [6.931, 1.698, 5.414], [4.597, 4.482, 11.375], [2.167, 7.913, 11.531], [6.109, 5.636, 8.046], [7.339, 0.576, 7.775], [10.449, 2.181, 10.829], [2.779, 5.827, 8.652], [5.842, 5.8, 6.459], [6.678, 1.872, 8.542], [9.803, 2.257, 8.219], [6.895, 0.259, 6.216], [4.533, 8.982, 9.757], [0.202, 9.275, 17.127], [1.274, 2.909, 17.462], [10.271, 7.116, 8.431], [10.006, 3.238, 6.901], [0.985, 9.011, 11.744], [4.921, 2.895, 11.141], [5.298, 10.439, 6.218], [5.616, 5.39, 10.522], [6.395, 2.304, 11.439], [10.113, 4.796, 7.346], [2.876, 5.554, 7.052], [8.895, 7.682, 9.09], [7.134, 1.918, 10.072], [7.238, 3.453, 12.197], [2.132, 9.854, 14.636], [9.867, 9.14, 11.734], [1.335, 1.11, 12.748], [8.03, 8.326, 7.885], [3.061, 4.675, 10.996], [1.516, 6.285, 6.467], [5.858, 0.85, 15.665], [2.532, 0.656, 13.736], [4.183, 9.732, 8.384], [5.313, 9.96, 10.798], [0.881, 2.665, 6.251], [4.234, 6.1, 6.328], [9.265, 8.709, 10.283], [5.07, 4.826, 12.909], [3.168, 8.482, 10.398], [1.952, 5.373, 10.016], [3.01, 3.944, 6.859], [10.464, 6.344, 7.008], [6.355, 4.455, 5.644], [4.367, 0.51, 7.422], [9.568, 2.402, 13.453], [3.826, 0.046, 12.891], [6.302, 6.364, 9.456], [2.219, 2.569, 7.17], [7.271, 3.165, 6.058], [0.36, 2.842, 9.448], [5.544, 7.774, 9.443], [9.401, 7.14, 6.001], [5.075, 1.674, 8.324], [7.416, 10.017, 20.637], [9.136, 10.089, 24.158], [2.133, 9.581, 19.49], [0.444, 7.419, 20.884], [5.636, 8.626, 22.764], [9.145, 5.945, 20.435], [2.136, 0.849, 22.578], [2.137, 3.374, 22.766], [7.387, 0.883, 24.534], [9.386, 0.501, 17.19], [6.016, 1.83, 18.815], [2.789, 3.556, 17.121], [7.385, 7.507, 23.054], [3.884, 6.133, 24.525], [7.627, 5.509, 13.806], [5.71, 6.017, 16.942], [2.136, 10.091, 24.159], [3.887, 8.941, 24.585], [9.134, 0.843, 22.575], [4.015, 2.985, 18.83], [7.375, 2.08, 21.007], [1.951, 7.162, 15.625], [4.299, 9.17, 16.982], [9.192, 7.282, 18.822], [7.492, 3.313, 18.143], [3.886, 0.883, 24.529], [2.136, 8.624, 22.767], [3.92, 6.5, 17.85], [5.637, 6.1, 22.573], [2.434, 5.688, 16.785], [3.886, 2.258, 23.058], [9.136, 3.369, 22.769], [5.636, 4.842, 24.154], [7.383, 3.693, 24.584], [3.885, 7.51, 23.056], [8.99, 0.925, 20.494], [7.385, 8.941, 24.581], [5.863, 0.776, 20.548], [3.906, 1.795, 20.683], [0.387, 3.69, 24.584], [8.148, 4.525, 19.559], [5.637, 10.092, 24.158], [9.138, 8.62, 22.766], [0.383, 6.131, 24.534], [0.451, 8.416, 18.903], [3.535, 7.334, 20.751], [9.14, 6.093, 22.573], [2.063, 0.879, 20.366], [2.13, 6.098, 22.575], [3.887, 3.692, 24.584], [0.453, 4.872, 20.549], [7.596, 8.499, 19.256], [0.386, 7.504, 23.059], [1.678, 6.731, 18.682], [4.016, 8.159, 18.982], [5.867, 7.329, 15.499], [0.387, 8.94, 24.586], [7.386, 6.134, 24.525], [7.549, 5.038, 16.917], [2.136, 4.842, 24.157], [7.385, 2.256, 23.06], [6.028, 7.464, 18.545], [3.198, 4.577, 19.889], [0.386, 2.255, 23.058], [5.636, 3.375, 22.764], [7.647, 7.316, 20.91], [8.901, 1.891, 18.771], [0.35, 1.612, 20.967], [5.639, 0.849, 22.577], [9.136, 4.841, 24.158], [0.384, 0.881, 24.53], [5.429, 4.009, 17.828], [3.836, 8.241, 14.68], [5.026, 9.859, 19.397], [9.324, 6.949, 15.414], [4.009, 1.426, 17.479], [0.532, 1.643, 16.85], [5.895, 9.033, 13.334], [4.126, 5.227, 15.735], [6.319, 1.049, 12.513], [7.303, 10.03, 17.743], [1.419, 6.643, 10.838], [9.597, 9.904, 19.306], [3.026, 1.967, 14.494], [4.462, 2.894, 15.62], [8.328, 2.384, 16.423], [2.007, 5.884, 20.484], [0.249, 8.627, 15.027], [1.859, 2.335, 18.952], [9.147, 4.863, 15.554], [0.537, 4.345, 17.008], [7.818, 1.463, 14.454], [7.592, 7.677, 14.182], [5.435, 0.128, 17.313]]}, "structure_after_r2SCAN": {"cell_angstrom": [10.5, 10.5, 30.0], "elements": "O Si O O O O O O O O O O O Si Si Si O O Si Si O O O O Si Si O Si Si O Si O Si O O O O Si O Si Si O O O Si O O O O O Si O O O O O O O Si O Si O Si O O Si Si Si Si O O O O Hf O O O Hf O O O Hf O O Hf O O Hf Hf O O Hf O O O O Hf O O O O Hf Hf O Hf O Hf Hf O Hf O O O Hf O O Hf O O Hf O O O Hf Hf O Hf O O O O Hf Hf O O Hf O O O O O Hf O O Sm O O O O O O O O O O O Sm O Ta Sm O Sm O Sm Sm Ta", "tags": "1001100011101111001100100000111001101100011111010110100111100001110011001211212221112211222111111221212222212112122211212211211122122112211122211111111111111111111111", "positions_angstrom": [[9.37, 8.328, 12.97], [8.002, 7.991, 6.3], [7.133, 3.147, 7.671], [7.899, 6.552, 9.746], [0.634, 4.436, 9.792], [8.863, 3.274, 5.763], [6.727, 7.056, 5.914], [1.797, 2.548, 8.75], [8.944, 10.144, 15.398], [6.498, 3.297, 14.618], [2.796, 7.61, 12.894], [3.029, 1.208, 6.836], [9.396, 0.231, 12.101], [5.252, 10.194, 12.379], [10.329, 1.581, 12.344], [6.57, 4.306, 13.366], [7.755, 9.486, 5.638], [6.931, 1.698, 5.414], [4.581, 4.47, 11.358], [2.109, 7.942, 11.499], [6.109, 5.636, 8.046], [7.339, 0.576, 7.775], [10.468, 2.192, 10.839], [2.779, 5.827, 8.652], [5.842, 5.8, 6.459], [6.678, 1.872, 8.542], [9.803, 2.257, 8.219], [6.895, 0.259, 6.216], [4.529, 8.958, 9.743], [0.166, 9.202, 17.2], [1.258, 2.825, 17.523], [10.271, 7.116, 8.431], [10.006, 3.238, 6.901], [0.955, 9.086, 11.622], [4.895, 2.89, 11.063], [5.298, 10.439, 6.218], [5.621, 5.401, 10.552], [6.35, 2.277, 11.4], [10.113, 4.796, 7.346], [2.876, 5.554, 7.052], [8.895, 7.682, 9.09], [7.136, 1.879, 10.068], [7.213, 3.408, 12.151], [2.194, 9.876, 14.686], [9.84, 9.19, 11.702], [1.285, 1.066, 12.775], [8.03, 8.326, 7.885], [3.045, 4.702, 11.006], [1.516, 6.285, 6.467], [5.816, 0.719, 15.713], [2.516, 0.653, 13.736], [4.183, 9.732, 8.384], [5.303, 9.928, 10.788], [0.881, 2.665, 6.251], [4.234, 6.1, 6.328], [9.211, 8.751, 10.265], [5.039, 4.725, 12.919], [3.176, 8.443, 10.393], [1.939, 5.389, 10.012], [3.01, 3.944, 6.859], [10.464, 6.344, 7.008], [6.355, 4.455, 5.644], [4.367, 0.51, 7.422], [9.587, 2.454, 13.482], [3.763, 0.096, 12.806], [6.308, 6.354, 9.458], [2.219, 2.569, 7.17], [7.271, 3.165, 6.058], [0.36, 2.846, 9.445], [5.549, 7.763, 9.43], [9.401, 7.14, 6.001], [5.075, 1.674, 8.324], [7.398, 9.96, 20.705], [9.1, 9.991, 24.225], [2.108, 9.521, 19.572], [0.415, 7.348, 20.955], [5.6, 8.527, 22.831], [9.118, 5.868, 20.49], [2.1, 0.75, 22.645], [2.101, 3.276, 22.833], [7.351, 0.784, 24.6], [9.341, 0.413, 17.241], [6.014, 1.717, 18.854], [2.78, 3.478, 17.2], [7.349, 7.409, 23.121], [3.848, 6.035, 24.592], [7.596, 5.473, 13.717], [5.722, 5.953, 17.051], [2.1, 9.992, 24.226], [3.851, 8.843, 24.652], [9.098, 0.745, 22.642], [3.999, 2.918, 18.899], [7.341, 2.012, 21.071], [1.98, 7.094, 15.745], [4.266, 9.097, 17.1], [9.173, 7.21, 18.896], [7.479, 3.231, 18.179], [3.85, 0.785, 24.596], [2.1, 8.525, 22.834], [3.93, 6.396, 17.975], [5.601, 6.001, 22.64], [2.434, 5.619, 16.9], [3.85, 2.16, 23.126], [9.1, 3.27, 22.836], [5.6, 4.744, 24.222], [7.347, 3.595, 24.651], [3.849, 7.411, 23.123], [8.966, 0.873, 20.552], [7.349, 8.843, 24.648], [5.84, 0.706, 20.614], [3.879, 1.717, 20.744], [0.351, 3.592, 24.651], [8.136, 4.45, 19.596], [5.601, 9.994, 24.225], [9.102, 8.522, 22.833], [0.347, 6.033, 24.601], [0.427, 8.362, 18.968], [3.507, 7.257, 20.831], [9.104, 5.994, 22.64], [2.034, 0.816, 20.433], [2.094, 5.999, 22.642], [3.851, 3.594, 24.651], [0.42, 4.805, 20.61], [7.585, 8.432, 19.345], [0.35, 7.405, 23.126], [1.669, 6.686, 18.748], [3.996, 8.085, 19.053], [5.896, 7.275, 15.62], [0.351, 8.842, 24.653], [7.35, 6.036, 24.592], [7.537, 4.913, 16.927], [2.1, 4.743, 24.224], [7.349, 2.157, 23.126], [6.03, 7.397, 18.615], [3.143, 4.498, 19.953], [0.35, 2.157, 23.125], [5.6, 3.277, 22.831], [7.615, 7.23, 20.979], [8.88, 1.809, 18.818], [0.324, 1.553, 21.037], [5.603, 0.751, 22.644], [9.1, 4.742, 24.225], [0.348, 0.782, 24.597], [5.426, 3.941, 17.928], [3.851, 8.161, 14.756], [5.034, 9.759, 19.487], [9.378, 6.787, 15.364], [3.996, 1.353, 17.549], [0.502, 1.57, 16.899], [5.831, 9.054, 13.349], [4.134, 5.2, 15.83], [6.242, 1.041, 12.482], [7.302, 9.947, 17.803], [1.374, 6.66, 10.814], [9.584, 9.83, 19.404], [2.972, 1.992, 14.464], [4.486, 2.841, 15.646], [8.286, 2.237, 16.461], [1.974, 5.826, 20.554], [0.284, 8.554, 15.019], [1.838, 2.238, 19.004], [9.153, 4.627, 15.45], [0.531, 4.263, 17.096], [7.81, 1.297, 14.392], [7.601, 7.65, 14.215], [5.418, 0.058, 17.395]]}, "notes_on_the_results": {"known_limit": "Where our DFT code holds a lanthanide's 4f shell in the core, it uses pslibrary's PAW files with an added f projector. That projector was set by agreement with VASP, so a repeat in VASP isn't wholly independent. "}, "run_times": ["melt and quench of 2 cells with the learned potential PET-MAD, 64 runs (166 atoms): 3,091 to 5,809 s each on 4 vCPUs (AMD EPYC, Intel Xeon).", "r²SCAN relaxation in our DFT code, 128 runs (166 atoms): 147 to 1,119 s each on 16 vCPUs (AMD EPYC, Intel Xeon).", "HSE06 single point in our DFT code, 4 runs (166 atoms): 480 to 665 s each on 16 vCPUs (AMD EPYC)."]}